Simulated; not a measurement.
{"series": "The ions of LaFₙ, in the gas", "what_changes": "the number of F ligands, n", "about": "These values are gathered from the members' own records, and the series may have further members that aren't given here. A pair of members is compared in the methods that have both. The methods disagree on it if two put it in opposite orders, each by more than any stated margin, and it's otherwise too close to tell if one is within that margin. Signs are counted likewise. A percentage is null where the mean size is within the margin. Agreement between methods doesn't show that they're right.", "quantities": [{"quantity": "the vertical ionisation energy, in eV", "methods_and_checks": ["Single points in PySCF, in a triple-zeta basis with diffuse functions (quadruple zeta for CCSD(T)), on ωB97X-D3(BJ) structures, with a shared spin–orbit shift and, unless the value is vertical, zero-point energy. A member may never have been made. The check that follows covers only the members that are marked as within it. On 24 measured vertical ionisation energies of transition metals' compounds (d⁰ and d¹⁰ halides and oxides, metallocenes and two carbonyls), ωB97M-V is off by a mean of 0.22 eV (2.3%), which passes the limit of 5% that was set beforehand, as do its trends."], "members": [{"member": "LaF", "note": "It's within the check. The lowest state of LaF⁺ at the neutral's structure differs from the neutral's by more than one electron's orbital, so a spectrum's first strong band may be another's. In ωB97M-V, LaF is a mixture of spins (⟨S²⟩ is 0.21, against 0.00 for a pure singlet), and no energy is corrected for that.", "ωB97M-V": 5.56, "PBE0-D3(BJ)": 5.61, "r²SCAN-D4": 5.63, "B2GP-PLYP-D3(BJ)": 5.65, "CCSD(T)": 5.69}, {"member": "LaF2", "note": "It's within the check.", "ωB97M-V": 5.71, "PBE0-D3(BJ)": 5.87, "r²SCAN-D4": 5.8, "B2GP-PLYP-D3(BJ)": 5.83, "CCSD(T)": 5.8}, {"member": "LaF3", "note": "It's within the check. In B2GP-PLYP-D3(BJ), LaF3⁺ at the neutral's structure slid away from the electronic state that it started in.", "ωB97M-V": 12.73, "PBE0-D3(BJ)": 12.15, "r²SCAN-D4": 11.63, "B2GP-PLYP-D3(BJ)": 13.28, "CCSD(T)": 12.98}], "agreement": {"margin": 0.05, "all methods": {"on_each_member's_sign": {"agree": 3, "disagree": 0}, "on_each_pair's_order": {"agree": 3, "disagree": 0}}, "PBE0-D3(BJ) against ωB97M-V": {"on_each_member's_sign": {"agree": 3, "disagree": 0}, "on_each_pair's_order": {"agree": 3, "disagree": 0}, "mean_difference": -0.123, "mean_absolute_difference_as_percent_of_the_mean_size": 3.3, "mean_absolute_difference_in_changes_between_members_as_percent_of_their_mean_size": 10.3}, "r²SCAN-D4 against ωB97M-V": {"on_each_member's_sign": {"agree": 3, "disagree": 0}, "on_each_pair's_order": {"agree": 3, "disagree": 0}, "mean_difference": -0.313, "mean_absolute_difference_as_percent_of_the_mean_size": 5.2, "mean_absolute_difference_in_changes_between_members_as_percent_of_their_mean_size": 16.6}, "B2GP-PLYP-D3(BJ) against ωB97M-V": {"on_each_member's_sign": {"agree": 3, "disagree": 0}, "on_each_pair's_order": {"agree": 3, "disagree": 0}, "mean_difference": 0.253, "mean_absolute_difference_as_percent_of_the_mean_size": 3.2, "mean_absolute_difference_in_changes_between_members_as_percent_of_their_mean_size": 6.4}, "CCSD(T) against ωB97M-V": {"on_each_member's_sign": {"agree": 3, "disagree": 0}, "on_each_pair's_order": {"agree": 3, "disagree": 0}, "mean_difference": 0.157, "mean_absolute_difference_as_percent_of_the_mean_size": 2.0, "mean_absolute_difference_in_changes_between_members_as_percent_of_their_mean_size": 2.2}}}, {"quantity": "the adiabatic ionisation energy, in eV", "methods_and_checks": ["Single points in PySCF, in a triple-zeta basis with diffuse functions (quadruple zeta for CCSD(T)), on ωB97X-D3(BJ) structures, with a shared spin–orbit shift and, unless the value is vertical, zero-point energy. A member may never have been made. Each ion has the lowest form that any start reached. Other isomers weren't searched for, and may lie lower. The check that follows covers only the members that are marked as within it. On 23 measured adiabatic ionisation energies of transition metals' compounds (small oxides, carbonyls, Cp compounds and three monofluorides), ωB97M-V is off by a mean of 0.22 eV (2.9%), which passes the limit of 5% that was set beforehand, as do its trends."], "members": [{"member": "LaF", "note": "It's within the check. In ωB97M-V, LaF is a mixture of spins (⟨S²⟩ is 0.21, against 0.00 for a pure singlet), and no energy is corrected for that.", "ωB97M-V": 5.51, "PBE0-D3(BJ)": 5.55, "r²SCAN-D4": 5.57, "B2GP-PLYP-D3(BJ)": 5.61, "CCSD(T)": 5.64}, {"member": "LaF2", "note": "It's within the check.", "ωB97M-V": 5.55, "PBE0-D3(BJ)": 5.68, "r²SCAN-D4": 5.64, "B2GP-PLYP-D3(BJ)": 5.7, "CCSD(T)": 5.63}, {"member": "LaF3", "note": "It's within the check.", "ωB97M-V": 11.67, "PBE0-D3(BJ)": 11.54, "r²SCAN-D4": 11.32, "B2GP-PLYP-D3(BJ)": 11.86, "CCSD(T)": 11.95}], "agreement": {"margin": 0.05, "all methods": {"on_each_member's_sign": {"agree": 3, "disagree": 0}, "on_each_pair's_order": {"agree": 2, "disagree": 0, "too_close_to_tell": 1}}, "PBE0-D3(BJ) against ωB97M-V": {"on_each_member's_sign": {"agree": 3, "disagree": 0}, "on_each_pair's_order": {"agree": 2, "disagree": 0, "too_close_to_tell": 1}, "mean_difference": 0.0133, "mean_absolute_difference_as_percent_of_the_mean_size": 1.3, "mean_absolute_difference_in_changes_between_members_as_percent_of_their_mean_size": 4.2}, "r²SCAN-D4 against ωB97M-V": {"on_each_member's_sign": {"agree": 3, "disagree": 0}, "on_each_pair's_order": {"agree": 2, "disagree": 0, "too_close_to_tell": 1}, "mean_difference": -0.0667, "mean_absolute_difference_as_percent_of_the_mean_size": 2.2, "mean_absolute_difference_in_changes_between_members_as_percent_of_their_mean_size": 7.1}, "B2GP-PLYP-D3(BJ) against ωB97M-V": {"on_each_member's_sign": {"agree": 3, "disagree": 0}, "on_each_pair's_order": {"agree": 2, "disagree": 0, "too_close_to_tell": 1}, "mean_difference": 0.147, "mean_absolute_difference_as_percent_of_the_mean_size": 1.9, "mean_absolute_difference_in_changes_between_members_as_percent_of_their_mean_size": 1.5}, "CCSD(T) against ωB97M-V": {"on_each_member's_sign": {"agree": 3, "disagree": 0}, "on_each_pair's_order": {"agree": 2, "disagree": 0, "too_close_to_tell": 1}, "mean_difference": 0.163, "mean_absolute_difference_as_percent_of_the_mean_size": 2.2, "mean_absolute_difference_in_changes_between_members_as_percent_of_their_mean_size": 3.2}}}, {"quantity": "the adiabatic electron affinity, in eV", "methods_and_checks": ["Single points in PySCF, in a triple-zeta basis with diffuse functions (quadruple zeta for CCSD(T)), on ωB97X-D3(BJ) structures, with a shared spin–orbit shift and, unless the value is vertical, zero-point energy. A member may never have been made. Each ion has the lowest form that any start reached. Other isomers weren't searched for, and may lie lower. The check that follows covers only the members that are marked as within it. On 36 measured adiabatic electron affinities of transition metals' compounds (mostly oxides and carbonyls, with only two halides), ωB97M-V is off by a mean of 0.20 eV (9.8%), which passes the limit of 12% that was set beforehand, as do its trends."], "members": [{"member": "LaF", "note": "In ωB97M-V, LaF is a mixture of spins (⟨S²⟩ is 0.21, against 0.00 for a pure singlet), and no energy is corrected for that. In the reference determinant of B2GP-PLYP-D3(BJ), LaF⁻ is a mixture of spins (⟨S²⟩ is 0.90, against 0.75 for a pure doublet), which makes B2GP-PLYP-D3(BJ) less sure.", "ωB97M-V": 0.64, "PBE0-D3(BJ)": 0.74, "r²SCAN-D4": 0.7, "B2GP-PLYP-D3(BJ)": 0.67, "CCSD(T)": 0.81}, {"member": "LaF2", "note": "With the spin–orbit shift, which the relaxation lacks, the relaxed LaF2⁻ is 0.05 eV higher than at the neutral's structure, so it may not be the lowest form.", "ωB97M-V": 0.91, "PBE0-D3(BJ)": 0.84, "r²SCAN-D4": 0.69, "B2GP-PLYP-D3(BJ)": 0.93, "CCSD(T)": 1.09}, {"member": "LaF3", "ωB97M-V": 0.7, "PBE0-D3(BJ)": 0.86, "r²SCAN-D4": 0.83, "B2GP-PLYP-D3(BJ)": 0.85, "CCSD(T)": 0.86}], "agreement": {"margin": 0.05, "all methods": {"on_each_member's_sign": {"agree": 3, "disagree": 0}, "on_each_pair's_order": {"agree": 0, "disagree": 1, "too_close_to_tell": 2}}, "PBE0-D3(BJ) against ωB97M-V": {"on_each_member's_sign": {"agree": 3, "disagree": 0}, "on_each_pair's_order": {"agree": 2, "disagree": 0, "too_close_to_tell": 1}, "mean_difference": 0.0633, "mean_absolute_difference_as_percent_of_the_mean_size": 14.7, "mean_absolute_difference_in_changes_between_members_as_percent_of_their_mean_size": 85.2}, "r²SCAN-D4 against ωB97M-V": {"on_each_member's_sign": {"agree": 3, "disagree": 0}, "on_each_pair's_order": {"agree": 1, "disagree": 1, "too_close_to_tell": 1}, "mean_difference": -0.01, "mean_absolute_difference_as_percent_of_the_mean_size": 18.2, "mean_absolute_difference_in_changes_between_members_as_percent_of_their_mean_size": 129.6}, "B2GP-PLYP-D3(BJ) against ωB97M-V": {"on_each_member's_sign": {"agree": 3, "disagree": 0}, "on_each_pair's_order": {"agree": 3, "disagree": 0}, "mean_difference": 0.0667, "mean_absolute_difference_as_percent_of_the_mean_size": 8.9, "mean_absolute_difference_in_changes_between_members_as_percent_of_their_mean_size": 48.1}, "CCSD(T) against ωB97M-V": {"on_each_member's_sign": {"agree": 3, "disagree": 0}, "on_each_pair's_order": {"agree": 2, "disagree": 0, "too_close_to_tell": 1}, "mean_difference": 0.17, "mean_absolute_difference_as_percent_of_the_mean_size": 22.7, "mean_absolute_difference_in_changes_between_members_as_percent_of_their_mean_size": 7.4}}}, {"quantity": "the peak of the total cross section for ionisation by electrons, in Å²", "methods_and_checks": ["The binary-encounter-Bethe (BEB) model, on PySCF's Hartree–Fock orbitals with its threshold moved to DFT's ionisation energy, or on G₀W₀'s levels from ωB97X-D3(BJ). Both have core potentials beyond Ne. On 1 measured peak cross section of a transition metal's compound, BEB on Hartree–Fock's levels is off by 0.30 Å² (2.0%), but that is too few to judge."], "members": [{"member": "LaF", "note": "In ωB97M-V, LaF is a mixture of spins (⟨S²⟩ is 0.21, against 0.00 for a pure singlet), and no energy is corrected for that.", "BEB on Hartree–Fock's levels": 8.47, "BEB on G₀W₀'s levels": 8.76}, {"member": "LaF2", "BEB on Hartree–Fock's levels": 7.23, "BEB on G₀W₀'s levels": 8.39}, {"member": "LaF3", "BEB on Hartree–Fock's levels": 7.43, "BEB on G₀W₀'s levels": 8.71}], "agreement": {"BEB on G₀W₀'s levels against BEB on Hartree–Fock's levels": {"on_each_member's_sign": {"agree": 3, "disagree": 0}, "on_each_pair's_order": {"agree": 3, "disagree": 0}, "mean_difference": 0.91, "mean_absolute_difference_as_percent_of_the_mean_size": 11.8, "mean_absolute_difference_in_changes_between_members_as_percent_of_their_mean_size": 79.8}}}, {"quantity": "the mean static electronic polarisability, in Å³", "methods_and_checks": ["ωB97M-V without its VV10 term, in PySCF, with all electrons in x2c-TZVPPall and diffuse functions. The polarisability is the electronic part alone, from the dipole in small static fields. The check that follows covers only the members that are marked as within it. On 16 measured polarisabilities (of hydrides, halides, three metallocenes and OsO4), ωB97M-V is off by a mean of 0.31 Å³ (3.6%), which passes the limit of 6% that was set beforehand, as do its trends."], "members": [{"member": "LaF", "note": "In ωB97M-V, LaF is a mixture of spins (⟨S²⟩ is 0.21, against 0.00 for a pure singlet), and no energy is corrected for that.", "ωB97M-V": 24.7}, {"member": "LaF2", "ωB97M-V": 21.9}, {"member": "LaF3", "ωB97M-V": 5.29}]}]}